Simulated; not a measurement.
{"material": "amorphous SiO₂/largely crystalline HfO₂ with an oxide layer of 75% Zr and 25% Sn", "family": "dipole layers between amorphous silica and largely crystalline hafnia", "design": {"dopant": "Zr", "codopant": "Sn", "share": 25}, "added_cations_1e14_per_cm2": {"Sn": 1.81, "Zr": 5.44}, "method": "Learned potentials made this structure. NEP89 quenched the two films, and PET-MAD relaxed them, and then, with every mass set to 25 u, melted the middle of the stack at 5000 K, held it at 3200 K for 4.5 ps, cooled it to 1400 K in 9 ps and then to 100 K, and relaxed it. r²SCAN at 500 eV (PAW, Γ point, dipole correction) then relaxed it for up to 12 steps, towards 0.12 eV/Å. Atoms tagged 0 stayed where the potentials put them, and those tagged 2 moved as one body. The undoped stacks' and crystalline oxides' values were calculated beforehand in the DFT code, with the same PAW files. A threshold shift is the vacuum step of a blank, which is the same stack with a layer of HfO₂, less this stack's.", "check_against_measurements": "This method missed its check: for six elements, differences between mean shifts were 0.32 V off, where 0.25 was allowed and predicting no change gives 0.44. That supports a large change's direction, and not its size. The other quantities are unchecked. No measured shift was compared for Sn. No measured shift was compared for Zr.", "limits": "There is no silicon channel, gate metal or fixed charge, and the layer was put at the interface by hand. The potentials have no explicit long-range electrostatics. PET-MAD's energies favour large dipoles more than r²SCAN's do, so it probably exaggerates differences between layers. The slab's free faces can set its gap. The melt's height is fixed by an assumed volume for each oxide, which the added thickness mostly repeats.", "note": "This is one small glass. Its step scatters from glass to glass by 0.6 to 1.2 V, depending on the layer, so only the mean of many is a prediction. A state's shares are as the DFT code divides it among the atoms, and another division would give other shares.", "zero_of_the_shifts": "The blank only adds HfO₂ to HfO₂, which should shift nothing, yet its vacuum step lies 0.26 ± 0.05 V from that of the stack with no layer, for an unknown cause. So the zero of these shifts is unsure by about that much, and those from the blank were mostly more negative than the measured ones. This layer's mean shift is negative from the blank and positive from the stack with no layer, so the calculation doesn't show which way it moves a threshold.", "threshold_shift_of_all_cells_V": {"mean": -0.15, "standard_error": 0.069, "cells": 124, "mean_from_the_stack_with_no_layer": 0.107}, "r2SCAN": {"vacuum_step_hafnia_less_silica_eV": -1.592, "slab_gap_eV": 3.858, "highest_filled_state_shares": {"O": 0.96, "Si": 0.0, "Hf": 0.04, "Zr": 0.0, "Sn": 0.0}, "lowest_empty_state_shares": {"O": 0.47, "Si": 0.0, "Hf": 0.11, "Zr": 0.2, "Sn": 0.22}, "threshold_shift_V": 0.844, "largest_force_left_eV_per_angstrom": 0.216, "dopants": {"Sn": {"effective_coordination_number": 5.08, "oxygen_bond_angstrom": 2.035, "share_of_its_oxygens_on_Si": 0.4, "share_of_its_oxygens_on_Hf": 0.4}, "Zr": {"effective_coordination_number": 5.09, "oxygen_bond_angstrom": 2.071, "share_of_its_oxygens_on_Si": 0.43, "share_of_its_oxygens_on_Hf": 0.61}}, "Si_O_Si_bridges": 40, "oxygens_on_one_Si": 16, "O_O_bonds": 0}, "structure_from_the_learned_potentials": {"cell_angstrom": [10.5, 10.5, 29.0], "elements": "O Si Si O Si Si O O O O O O O O Si Si O Si O O Si O Si O O O O O O O O O Si Si Si Si O Si O O O O O O O O O Si Si Si O O Si O Si Si Si O O Si O Si O O O O O O O O Si O O O O Hf O Hf Hf O O Hf O O Hf O O O O O O O O O Hf O O O O Hf Hf O Hf Hf Hf O O Hf O Hf O O Hf Hf Hf O Hf O Hf Hf O Hf O O O O O O O O O O O O Hf O O Hf O O Hf Hf O O O O O O Zr O Zr O Zr Zr O Sn O O Zr O Zr O O O O O Sn O", "tags": "001111010100100111101010100001111000001110011111100001000101111000001001212112212111211222221112121212211222212222211212111111122121111222211212111111111111111111111111", "positions_angstrom": [[3.792, 8.636, 7.579], [7.759, 6.128, 5.846], [9.875, 1.179, 9.418], [6.151, 2.651, 12.956], [0.375, 8.599, 8.956], [3.134, 8.696, 10.297], [2.529, 9.743, 5.65], [3.88, 5.092, 9.741], [0.84, 8.974, 7.453], [9.758, 7.406, 8.897], [9.82, 1.981, 7.982], [0.315, 0.647, 5.962], [1.699, 8.078, 9.788], [5.934, 2.507, 5.556], [5.158, 8.145, 8.32], [7.453, 10.388, 10.792], [7.007, 0.332, 12.314], [3.189, 1.045, 9.014], [0.376, 5.151, 12.092], [5.305, 6.587, 7.938], [0.254, 1.448, 13.628], [7.894, 6.068, 7.457], [4.074, 4.958, 11.355], [7.062, 10.428, 5.51], [6.223, 2.568, 10.12], [6.581, 5.103, 5.398], [7.075, 1.338, 7.708], [5.059, 8.904, 5.272], [7.426, 7.683, 5.437], [4.604, 8.072, 9.858], [3.641, 6.248, 12.227], [6.174, 10.464, 9.815], [6.481, 3.368, 11.525], [0.003, 4.905, 5.985], [1.467, 10.311, 6.735], [2.9, 5.617, 5.779], [6.392, 8.9, 7.578], [5.436, 4.038, 5.863], [7.45, 7.264, 16.089], [3.284, 3.711, 12.035], [0.086, 2.286, 10.376], [0.161, 3.307, 5.832], [8.515, 2.015, 5.659], [8.009, 3.727, 11.943], [3.127, 8.762, 11.894], [1.494, 1.784, 12.626], [2.877, 2.051, 10.246], [8.209, 6.444, 14.872], [6.078, 1.38, 8.985], [7.073, 1.446, 6.089], [10.377, 5.223, 7.584], [4.625, 1.343, 8.287], [3.629, 8.592, 5.943], [8.883, 4.961, 9.71], [6.535, 8.962, 5.939], [9.963, 1.967, 6.362], [4.356, 5.309, 8.203], [9.73, 5.782, 15.155], [9.2, 5.596, 5.264], [2.916, 2.116, 11.902], [3.211, 10.181, 9.797], [3.411, 7.663, 13.03], [10.438, 10.134, 9.473], [1.372, 5.433, 5.311], [4.016, 4.548, 5.192], [2.956, 5.472, 7.404], [5.168, 4.098, 7.478], [2.117, 0.875, 7.808], [9.911, 0.078, 13.297], [3.246, 7.139, 5.371], [9.157, 5.873, 8.437], [8.413, 1.007, 10.111], [4.317, 7.417, 23.808], [7.761, 3.754, 20.187], [0.82, 10.231, 23.763], [5.928, 4.794, 19.66], [4.386, 6.85, 16.287], [0.819, 3.611, 22.273], [4.32, 8.863, 22.286], [6.845, 9.599, 14.521], [6.072, 5.026, 21.792], [9.46, 5.273, 19.746], [7.574, 6.208, 19.494], [0.738, 9.146, 20.157], [4.319, 3.61, 22.275], [6.276, 1.086, 18.133], [2.615, 7.923, 18.903], [6.071, 10.276, 21.802], [0.818, 4.977, 23.748], [7.817, 10.23, 23.763], [7.821, 4.978, 23.748], [2.57, 5.025, 21.792], [1.449, 9.734, 17.562], [4.74, 6.376, 19.82], [2.812, 6.22, 19.958], [7.817, 2.173, 23.804], [3.305, 1.286, 18.255], [7.817, 7.418, 23.807], [6.204, 8.85, 17.845], [6.068, 6.273, 23.378], [3.164, 5.308, 16.434], [4.317, 2.171, 23.806], [0.819, 8.865, 22.288], [0.697, 7.719, 18.147], [0.8, 1.128, 17.104], [2.57, 2.496, 21.991], [9.569, 7.75, 21.997], [7.819, 8.864, 22.287], [9.568, 10.277, 21.807], [2.358, 3.01, 19.18], [6.068, 7.75, 21.995], [2.568, 10.277, 21.804], [9.568, 6.272, 23.378], [9.567, 1.029, 23.387], [2.569, 6.272, 23.378], [4.687, 0.103, 15.653], [7.916, 2.491, 18.457], [0.819, 2.173, 23.803], [9.645, 10.424, 19.607], [6.068, 1.026, 23.385], [2.837, 4.916, 18.457], [5.601, 0.792, 13.799], [9.472, 8.888, 18.153], [4.037, 3.519, 16.378], [9.447, 1.075, 17.81], [0.894, 3.828, 20.224], [7.83, 8.967, 20.047], [9.568, 2.498, 21.993], [4.323, 10.229, 23.76], [9.488, 6.339, 17.839], [4.32, 4.976, 23.749], [2.016, 7.472, 13.846], [0.759, 1.262, 15.162], [6.449, 2.008, 15.274], [7.85, 7.689, 18.168], [9.57, 5.025, 21.791], [6.067, 2.497, 21.992], [7.818, 3.612, 22.274], [2.57, 7.751, 21.996], [4.234, 3.587, 20.158], [2.491, 10.032, 19.388], [2.569, 1.028, 23.386], [6.279, 3.643, 18.024], [0.819, 7.417, 23.807], [1.998, 4.734, 14.834], [8.846, 3.338, 16.071], [4.0, 1.168, 12.661], [0.649, 6.468, 19.779], [4.95, 1.861, 16.822], [1.268, 3.128, 17.347], [6.233, 10.174, 19.567], [5.672, 4.753, 11.492], [5.453, 8.535, 15.774], [8.37, 9.356, 13.182], [9.488, 3.829, 18.442], [10.321, 4.595, 16.763], [8.18, 9.012, 11.184], [9.698, 2.695, 13.469], [0.87, 5.892, 13.83], [4.613, 8.178, 13.957], [7.848, 3.275, 14.3], [7.329, 5.189, 14.401], [8.694, 7.463, 13.714], [1.045, 1.13, 19.42], [1.269, 6.205, 16.836], [7.972, 1.055, 19.929], [9.78, 3.895, 11.121], [4.366, 9.579, 20.091]]}, "structure_after_r2SCAN": {"cell_angstrom": [10.5, 10.5, 29.0], "elements": "O Si Si O Si Si O O O O O O O O Si Si O Si O O Si O Si O O O O O O O O O Si Si Si Si O Si O O O O O O O O O Si Si Si O O Si O Si Si Si O O Si O Si O O O O O O O O Si O O O O Hf O Hf Hf O O Hf O O Hf O O O O O O O O O Hf O O O O Hf Hf O Hf Hf Hf O O Hf O Hf O O Hf Hf Hf O Hf O Hf Hf O Hf O O O O O O O O O O O O Hf O O Hf O O Hf Hf O O O O O O Zr O Zr O Zr Zr O Sn O O Zr O Zr O O O O O Sn O", "tags": "001111010100100111101010100001111000001110011111100001000101111000001001212112212111211222221112121212211222212222211212111111122121111222211212111111111111111111111111", "positions_angstrom": [[3.792, 8.636, 7.579], [7.759, 6.128, 5.846], [9.933, 1.15, 9.386], [6.222, 2.624, 12.874], [0.382, 8.574, 8.946], [3.115, 8.699, 10.287], [2.529, 9.743, 5.65], [3.912, 5.097, 9.746], [0.84, 8.974, 7.453], [9.754, 7.398, 8.892], [9.82, 1.981, 7.982], [0.315, 0.647, 5.962], [1.705, 8.047, 9.765], [5.934, 2.507, 5.556], [5.158, 8.145, 8.32], [7.526, 10.36, 10.7], [7.216, 0.3, 12.246], [3.197, 1.045, 8.996], [0.544, 5.104, 11.904], [5.305, 6.587, 7.938], [0.428, 1.334, 13.38], [7.894, 6.068, 7.457], [4.19, 4.931, 11.338], [7.062, 10.428, 5.51], [6.256, 2.588, 10.068], [6.581, 5.103, 5.398], [7.075, 1.338, 7.708], [5.059, 8.904, 5.272], [7.426, 7.683, 5.437], [4.608, 8.12, 9.859], [3.745, 6.201, 12.232], [6.19, 10.477, 9.81], [6.553, 3.364, 11.467], [0.003, 4.905, 5.985], [1.467, 10.311, 6.735], [2.9, 5.617, 5.779], [6.392, 8.9, 7.578], [5.436, 4.038, 5.863], [7.727, 7.174, 15.893], [3.465, 3.661, 12.047], [0.199, 2.225, 10.323], [0.161, 3.307, 5.832], [8.515, 2.015, 5.659], [8.103, 3.654, 11.866], [3.066, 8.68, 11.886], [1.71, 1.643, 12.459], [2.99, 2.137, 10.16], [8.458, 6.329, 14.697], [6.078, 1.385, 8.971], [7.073, 1.446, 6.089], [10.377, 5.223, 7.584], [4.625, 1.343, 8.287], [3.629, 8.592, 5.943], [8.914, 4.932, 9.702], [6.535, 8.962, 5.939], [9.963, 1.967, 6.362], [4.356, 5.309, 8.203], [9.967, 5.715, 15.03], [9.2, 5.596, 5.264], [3.114, 2.071, 11.8], [3.145, 10.21, 9.844], [3.558, 7.642, 13.004], [10.471, 10.105, 9.469], [1.372, 5.433, 5.311], [4.016, 4.548, 5.192], [2.956, 5.472, 7.404], [5.168, 4.098, 7.478], [2.117, 0.875, 7.808], [10.096, -0.036, 13.041], [3.246, 7.139, 5.371], [9.157, 5.873, 8.437], [8.462, 1.002, 10.048], [4.745, 7.274, 23.475], [8.192, 3.64, 19.828], [1.248, 10.088, 23.43], [6.335, 4.698, 19.334], [4.707, 6.699, 16.018], [1.247, 3.468, 21.94], [4.748, 8.72, 21.953], [7.084, 9.456, 14.358], [6.499, 4.883, 21.458], [9.864, 5.201, 19.402], [7.932, 6.104, 19.199], [1.142, 8.999, 19.821], [4.746, 3.468, 21.942], [6.728, 1.018, 17.846], [3.029, 7.786, 18.61], [6.499, 10.133, 21.468], [1.246, 4.834, 23.415], [8.244, 10.088, 23.429], [8.249, 4.835, 23.415], [2.997, 4.882, 21.459], [1.899, 9.596, 17.25], [5.127, 6.242, 19.577], [3.198, 6.07, 19.628], [8.244, 2.03, 23.471], [3.781, 1.147, 18.02], [8.244, 7.275, 23.473], [6.553, 8.796, 17.592], [6.496, 6.13, 23.045], [3.481, 5.168, 16.151], [4.745, 2.028, 23.473], [1.247, 8.722, 21.955], [1.054, 7.647, 17.908], [1.228, 0.962, 16.807], [2.997, 2.354, 21.658], [9.997, 7.607, 21.663], [8.247, 8.721, 21.954], [9.995, 10.134, 21.473], [2.788, 2.83, 18.932], [6.496, 7.607, 21.662], [2.996, 10.134, 21.47], [9.996, 6.129, 23.045], [9.995, 0.887, 23.054], [2.996, 6.13, 23.045], [4.956, 0.054, 15.495], [8.348, 2.4, 18.114], [1.247, 2.03, 23.47], [10.081, 10.36, 19.313], [6.496, 0.883, 23.052], [3.335, 4.74, 18.133], [5.776, 0.692, 13.648], [9.858, 8.892, 17.842], [4.381, 3.418, 15.919], [9.907, 1.022, 17.539], [1.314, 3.701, 19.89], [8.225, 8.868, 19.746], [9.996, 2.355, 21.659], [4.751, 10.086, 23.427], [9.86, 6.398, 17.655], [4.748, 4.834, 23.415], [2.266, 7.32, 13.948], [0.928, 1.15, 14.907], [6.802, 1.833, 15.078], [8.25, 7.642, 17.936], [9.997, 4.882, 21.457], [6.495, 2.355, 21.659], [8.245, 3.469, 21.94], [2.997, 7.608, 21.663], [4.682, 3.418, 19.844], [2.938, 9.868, 19.088], [2.996, 0.885, 23.053], [6.659, 3.539, 17.673], [1.247, 7.274, 23.474], [1.834, 4.459, 14.77], [9.222, 3.162, 15.777], [4.208, 1.069, 12.458], [1.067, 6.353, 19.523], [5.326, 1.832, 16.616], [1.746, 2.911, 17.095], [6.646, 10.115, 19.273], [5.795, 4.78, 11.436], [5.753, 8.442, 15.629], [8.558, 9.22, 12.997], [9.919, 3.803, 18.053], [10.845, 4.331, 16.346], [8.211, 8.943, 11.015], [9.913, 2.612, 13.166], [1.015, 5.833, 13.64], [4.816, 8.232, 13.786], [8.068, 3.147, 14.103], [7.57, 5.069, 14.268], [8.963, 7.319, 13.506], [1.497, 0.978, 19.143], [1.627, 6.046, 16.687], [8.416, 0.97, 19.62], [9.876, 3.825, 11.047], [4.798, 9.442, 19.791]]}, "run_times": ["melt and quench of 2 cells with the learned potential PET-MAD, 64 runs (168 atoms): 4,384 to 7,392 s each on 4 vCPUs (AMD EPYC).", "r²SCAN relaxation, 128 runs (168 atoms): 112 to 1,447 s each on 16 vCPUs (AMD EPYC, Intel Xeon).", "HSE06 single point, 4 runs (168 atoms): 461 to 690 s each on 16 vCPUs (AMD EPYC, Intel Xeon)."]}